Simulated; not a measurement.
{"formula": "Ba2AlSbSe5", "space_group": "Cmc2_1", "property": "orbital make-up of the electronic states", "method": {"name": "r²SCAN+rVV10, with Löwdin's projections of the states", "program": "our DFT code", "known_error": "In our tests on 61 crystals, our DFT code and VASP agreed within 0.05 eV on a centre and 1 point on a share nine times in ten, but another choice of orbitals often changes a share by 10 to 60% of itself, and typically moves a centre by 0.1 eV, or by 0.3 for an early metal's d and 0.7 for a metal's p."}, "notes": ["Our DFT code projects the states on free atoms' orbitals, made orthogonal by Löwdin's method, and our own script averages over energy, so counts and shares are approximate.", "A shell's centre is the mean energy of the middle 80% of its filled states, over all its element's atoms, and its marks are the means around their 10% and 90% points. Its count includes its share of the bonds, so a formally empty shell has one too.", "Energies are from the valence-band top, and states are counted down to −17 eV. A shell may have gaps between its marks, so its centre is a mean and needn't be a level. Weight in a distant band can pull a mark far out, and the centre too.", "The shares of the highest filled and the lowest empty state are means over any states that are degenerate with them. Those within 0.3 eV can differ, since a flatter band nearby can outweigh that state.", "The rest of the states lies in shells that aren't named, such as most elements' outer s, or in no orbital, as between the atoms. Most metals' empty p shells aren't projected on, so their neighbours' counts and shares take in part of that weight.", "The empty d shell of Ba is projected on for the shares, and not for the counts.", "The d shell of Ba is wide enough to take in part of the neighbours' states, so its weight in the filled states can be too high.", "These states are calculated without spin–orbit coupling, which would split Ba 5p, Sb 5p and Se 4p.", "The remaining notes are on the crystal's structure and ground state.", "The gap in r²SCAN+rVV10 is typically 20 to 30% too narrow, by our tests."], "structure": {"cell": {"a": 4.199, "b": 18.597, "c": 13.451}, "sites": [["Ba", "4a", 0, 0.1157, 0], ["Ba", "4a", 0, 0.1297, 0.3587], ["Al", "4a", 0, 0.4472, 0.2663], ["Sb", "4a", 0, 0.2039, 0.6548], ["Se", "4a", 0, 0.0251, 0.6747], ["Se", "4a", 0, 0.291, 0.0149], ["Se", "4a", 0, 0.3207, 0.3102], ["Se", "4a", 0, 0.3435, 0.6776], ["Se", "4a", 0, 0.494, 0.9211]], "relaxed_in": "r²SCAN+rVV10", "starting_structure": "a calculated one from the Alexandria database"}, "values": {"filled_shells": {"Ba 5p": {"electrons_per_atom": 6.0, "centre_eV": -12.58, "lower_mark_eV": -13.4, "upper_mark_eV": -11.7}, "Al 3p": {"electrons_per_atom": 1.7, "centre_eV": null, "lower_mark_eV": null, "upper_mark_eV": -2.1}, "Sb 5s": {"electrons_per_atom": 1.9, "centre_eV": -7.98, "lower_mark_eV": -12.6, "upper_mark_eV": -0.6}, "Sb 5p": {"electrons_per_atom": 2.4, "centre_eV": null, "lower_mark_eV": null, "upper_mark_eV": -2.1}, "Se 4p": {"electrons_per_atom": 4.9, "centre_eV": -2.09, "lower_mark_eV": -4.4, "upper_mark_eV": -0.8}}, "shares_within_0.3_eV_of_the_valence_band_top_percent": {"Se 4p": 72, "Sb 5s": 15, "Ba 5d": 4, "Sb 5p": 4, "Al 3p": 1, "the rest": 3}, "shares_within_0.3_eV_of_the_conduction_band_bottom_percent": {"Sb 5p": 45, "Se 4p": 19, "Ba 5d": 10, "Al 3p": 5, "the rest": 20}, "shares_of_the_highest_filled_state_percent": {"Se 4p": 71, "Sb 5s": 17, "Sb 5p": 5, "Ba 5d": 3, "Al 3p": 2, "the rest": 2}, "shares_of_the_lowest_empty_state_percent": {"Sb 5p": 46, "Se 4p": 17, "Ba 5d": 14, "Al 3p": 5, "the rest": 19}}, "ground_state": {"method": "r²SCAN+rVV10", "program": "our DFT code", "energy_above_hull_meV_per_atom": 13, "magnetic_order": "none"}, "notes_on_the_results": {"notes": ["Part of Al 3p lies far down, among the s bands, which pull its lower mark down to −13.0 eV, and can pull its centre too, which comes out at −6.04 eV, so neither is given as a value.", "Part of Sb 5p lies far down, among the s bands, which pull its lower mark down to −10.6 eV, and can pull its centre too, which comes out at −4.01 eV, so neither is given as a value.", "The highest energy at which Ba 5p holds most of the states is −12.38 eV, with no empty range between that and the next filled states."]}, "run_times": {"this_property": ["Our DFT code, r²SCAN+rVV10 single point with density of states, 2 runs (18 atoms, 108 k-points, 980-point k-mesh for the density of states): 3.6 to 4.0 min each on 16 vCPUs (AMD EPYC).", "Of these, the runs added for the analysis of the shells (methods run: r²SCAN+rVV10) used 57 vCPU-minutes.", "Of these, the runs added for the analysis of the band edges (methods run: r²SCAN+rVV10) used 63 vCPU-minutes.", "A calculation may also rest on runs that weren't added for it."]}}